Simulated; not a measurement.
{"fragment": "cyclo[CH(O)CHCHCHCH]", "formula": "C5H5O", "covered_by": "O*, 10 in the cell, or 9.9 a nm²", "face": "Rh(111)", "about": "Part of a network of reactions for the thermal atomic layer deposition of Rh on itself. The slab was cut from the crystal at rev-vdW-DF2's lattice (a = 3.811 Å), and is 6.6 Å thick, with its lowest 50% of atoms held. In rev-vdW-DF2's tests of this slab with Cl, CO and an adatom, a finer k-mesh than the energies' moved an energy of adsorption by up to 0.01 eV (0.6%), a wider cell (where the site was the same) by 0.04 eV (2.1%), and more held layers by 0.06 eV (3.0%), where the percentages are of those energies' mean size. The clean slab has no moment in rev-vdW-DF2, but r²SCAN+rVV10 has a magnetic state that is 3 meV an atom lower, which isn't used.", "method": "Plane-wave PAW DFT in our DFT code. rev-vdW-DF2 made the structures and vibrations, from starts that learned potentials proposed, and r²SCAN+rVV10, optB88-vdW and RPBE are single points on those structures. optB88-vdW is close kin to rev-vdW-DF2, so their agreement shows little. RPBE has no dispersion, so it binds large fragments too weakly, to the slab and to each other. A star marks what is adsorbed. Energies are electronic, with no zero-point energy unless they say so. PET-MAD ran with D3 dispersion. The slab is Rh64, with its lowest 32 atoms held, in a cell of 1.01 nm² by 22.5 Å, with a dipole correction. Its k-mesh is 2×2 shifted for structures and 3×3 shifted for energies, which are extrapolated from a Gaussian smearing of 0.2 eV. Each energy had a search for lower electronic states. rev-vdW-DF2's also tested for a magnet, and the other methods have spin only where it found one. In a bond or a structure the slab's atoms are marked (s) and the layer's (l), and z is from the slab's highest atom under the layer alone. Atoms count as bonded within 1.22 times the sum of their covalent radii plus 0.1 Å, and hollows of different stacking aren't told apart. Wavenumbers are with the slab held still, so by the reduced mass the stretch of a bond to one of its atoms is too low, by up to about half where that atom is much the lighter. The layer is held still too, so the stretch of a heavy atom's bond to one of its light atoms can be several times too low. The layer's copies are spectators, and whatever the equation names is added to them. Every structure has that same count, which stay whole on the slab but are arranged anew, and its energy is taken against the layer alone, as its own search arranged it, which needn't be the lowest way. What is added can squeeze the spectators into the rest of a small cell, which can cost more than on a wide face at this coverage. Only a metal atom that is added, bare or in a complex, may bond to spectators, and not if one of its ligands is their like. Any other bond to one counts as another species, and so as another step. Whether such a layer would form, or last at a process's temperature, isn't tested here.", "the_layer_alone_in_rev-vdW-DF2": {"copies_by_their_bonds": {"O to 3 Rh": 10}}, "known_errors": ["Against 9 binding energies of H, O and small molecules on Ru, Rh and Ir, derived from measurements, the mean absolute error was 0.33 eV (29% of the mean size) in rev-vdW-DF2, 0.49 (43%) in r²SCAN+rVV10, 0.33 (29%) in optB88-vdW and 0.29 (25%) in RPBE. In rev-vdW-DF2, all of them were too strong. RPBE's error is mostly that of NH₃ and two alkanes, which it binds too weakly or not at all. In rev-vdW-DF2, 7 differences between them of over 0.2 eV (0.61 on average) were 25% off, and 100% had the right sign. So rev-vdW-DF2 missed our pass mark (0.2 eV and 25%, with differences under 50% off and 85% right in sign). Trends between faces are barely tested. No measured case had a halogen, a precursor or a large ligand, or was on Mo or a compound.", "That check is of clean faces. Among spectators only two values were checked, water's binding among O on Ru and CO's barrier to burning among O on Rh (with 0.44 of a layer, against the measured 0.5), and the mean absolute error was 0.18 eV (20% of the mean size) in rev-vdW-DF2, 0.33 (37%) in r²SCAN+rVV10, 0.18 (21%) in optB88-vdW and 0.27 (30%) in RPBE. These are too few for a pass.", "A lower arrangement may exist. A fragment that is no step's reactant has seldom had such a start.", "Of 161 random states and tops on covered faces, a search twice as long from another seed found one lower by over 0.1 eV for 29 (18%), by 1.12 eV at most, and only a higher one for 25. It found one for 1 of the 2 that had none.", "In 14 random cases with no spin in the narrower cells, VASP's r²SCAN+rVV10 gave the saddles' heights over their two ends within 0.008 eV of this program's on average (1.0% of their mean size), and 0.04 eV at worst."], "search": "The learned potential PET-MAD relaxed 72 starts, and then 48 changes to the lowest. Some were set aside, as it broke up (11 starts); it bonded to a spectator (1 start). Another learned potential relaxed the lowest again. DFT relaxed 3 of the proposed structures.", "reaction": "H2O(g) + 5 CH4(g) → cyclo[CH(O)CHCHCHCH]* + 8.5 H2(g)", "its_energy_eV": {"covered": {"rev-vdW-DF2": 6.78, "r²SCAN+rVV10": 7.14, "optB88-vdW": 6.75, "RPBE": 9.48, "range": "2.73 eV, 36% of their mean size (0.39 eV without RPBE)", "signs": "agree"}, "clean": {"rev-vdW-DF2": 4.8, "r²SCAN+rVV10": 5.28, "optB88-vdW": 4.82, "RPBE": 7.11}}, "rise_from_the_clean_face_eV": {"rev-vdW-DF2": 1.98, "r²SCAN+rVV10": 1.86, "optB88-vdW": 1.93, "RPBE": 2.37, "range": "0.51 eV, 25% of their mean size (0.12 eV without RPBE)", "signs": "agree"}, "in_rev-vdW-DF2": {"bonded": "O to 1 Rh; C to 1 Rh (×4)", "bonded_on_the_clean_face": "O to 1 Rh; C to 1 Rh (×4)", "bonds_to_the_slab_Å": {"O1–Rh(s)": [1.97], "C4–Rh(s)": [2.22], "C6–Rh(s)": [2.25], "C8–Rh(s)": [2.25], "C10–Rh(s)": [2.22]}, "own_bonds_Å": {"O1–C2": 1.38, "C2–C4": 1.53, "C4–C6": 1.41, "C6–C8": 1.48, "C2–C10": 1.53, "C8–C10": 1.41}, "bader_charge_e": -0.18, "bader_charges_e": {"O1": -0.91, "C2": 0.58, "C4": -0.09, "C6": -0.08, "C8": -0.08, "C10": -0.09}, "work_function_eV": {"the_layer_alone": 6.58, "with_it": 5.44}, "wavenumbers_cm-1": "124 159 173 276 301 353 419 462 560 592 738 754 838 861 862 931 958 980 983 1048 1055 1103 1194 1241 1245 1317 1364 1425 2815 3098 3102 3120 3127", "to_the_nearest_spectators_Å": ["H9–O(l) 2.06", "H7–O(l) 2.06", "H11–O(l) 2.22"], "structure_Å": "O1 0.00 0.00 1.70; C2 -1.02 0.59 2.43; H3 -0.78 0.45 3.51; C4 -1.21 2.08 2.19; H5 -0.45 2.80 2.50; C6 -2.59 2.35 2.16; H7 -3.06 3.29 2.43; C8 -3.33 1.07 2.16; H9 -4.38 1.00 2.43; C10 -2.41 0.01 2.19; H11 -2.65 -1.01 2.51; Rh(s) -0.37 0.21 -0.22; Rh(s) -1.77 2.51 0.07; Rh(s) -3.06 0.27 0.08; O(l) -5.75 1.77 1.09; O(l) -4.40 4.09 1.09; O(l) -3.12 -2.70 1.15"}, "run_times": ["a search for a fragment's layers with the learned potential PET-MAD (84 atoms): 712 s on 16 vCPUs (AMD EPYC).", "anneals by molecular dynamics, and relaxations with a learned potential, and not DFT (74 atoms): 93 s on one shared H100.", "relaxations with a learned potential, and not DFT, 2 runs (74 to 85 atoms): 1 to 2 s each on one shared H100.", "rev-vdW-DF2 relaxation of a slab in our DFT code, 8 runs (74 to 85 atoms): 32 to 148 s each on 16 vCPUs (AMD EPYC, Intel Xeon).", "rev-vdW-DF2 single point on a slab in our DFT code, with a search for lower electronic states, 3 runs (74 to 85 atoms): 22 to 828 s each on 16 vCPUs (AMD EPYC, Intel Xeon).", "a search for a fragment's poses with the learned potential PET-MAD (75 atoms): 420 s on 16 vCPUs (AMD EPYC).", "a search for a fragment's poses among spectators with the learned potential PET-MAD (85 atoms): 580 s on 16 vCPUs (Intel Xeon).", "r²SCAN+rVV10 single point on a slab in our DFT code, with a search for lower electronic states, 2 runs (74 to 85 atoms): 106 to 159 s each on 16 vCPUs (AMD EPYC, Intel Xeon).", "optB88-vdW single point on a slab in our DFT code, with a search for lower electronic states, 2 runs (74 to 85 atoms): 52 to 160 s each on 16 vCPUs (AMD EPYC, Intel Xeon).", "RPBE single point on a slab in our DFT code, with a search for lower electronic states, 2 runs (74 to 85 atoms): 33 to 58 s each on 16 vCPUs (AMD EPYC).", "rev-vdW-DF2 force constants of an adsorbate by finite differences in our DFT code, 2 runs (85 atoms): 501 to 899 s each on 16 vCPUs (AMD EPYC)."]}